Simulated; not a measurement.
{"material": "amorphous La₁O₀.₉₁N₀.₃₉ on InSb", "family": "amorphous insulators on silicon, germanium and other cubic channels", "design": {"channel": "InSb", "host": "La", "guest": "La", "share": 0.1, "nitrogen": 0.3}, "what": "one periodic stack of amorphous La₁O₀.₉₁N₀.₃₉ and InSb(001), with two interfaces", "formula": "In48La71N31O72Sb40", "method": "A stack is periodic, with two abrupt interfaces on InSb(001), and has no native oxide, interlayer, hydrogen or fixed charge. Both of the channel's faces end in In. The insulator has just enough extra anions to take the electrons of the faces' cut bonds. The insulator was melted and quenched between the faces by the learned potential PET-MAD, with every mass set to 25 u, under restraints that keep the channel whole, its back bonds free of anions, the anions apart and the film unpolarised. Then r²SCAN relaxed it for up to about eight steps at one k-point, with the channel's inner planes held, and lined up the two sides by the potentials at their atoms. The insulator's edges are medians over 6 cells of the glass alone, which PET-MAD quenched and r²SCAN relaxed. They are from PBE0 with 1/ε∞ of exact exchange, in one snapshot of PET-MAD's zero-point and 300 K vibrations. The channel's edges are HSE06's at r²SCAN's lattice, with the valence edge raised as spin–orbit coupling raises r²SCAN's. The code is our DFT code, but for the channel's lattice and spin–orbit shift and the glass's ε∞, which are VASP's.", "check_against_measurements": {"summary": "This method failed its check, against internal photoemission from one group on 12 channels and photoemission from seven groups on silicon. Between channels, a change in the insulator's conduction edge over the channel's valence edge was 0.68 eV off (root mean square), where 0.5 was allowed and predicting no change gives 0.70. A change of insulator was 0.69 eV off for electrons, against 0.64, and 0.87 for holes, against 0.92. Without silica, both were about twice as far off as predicting no change. Against internal photoemission, the conduction edges of insulators other than silica lay 0.5 eV too low on silicon, on average, and 0.5 eV too high on germanium. Barriers for holes were 0.7 eV too high on average, and Al₂O₃'s and HfO₂'s on silicon 0.9 to 2.3 eV too high. Nine of the alloy channels weren't compared, SiGe among them. The channel's gap, which the barrier for electrons subtracts, is unchecked, as are the density, the permittivity and the bonds.", "properties": {}}, "caveats": ["The potential feels no long-range field, and it sets where the ions near the interface end up, and so the interface's dipole. Melting eight pairs again in r²SCAN moved their mean barriers by up to 0.7 eV, and the standard errors leave that out.", "A stack has a gap if r²SCAN gives it over 0.3 eV at its one k-point. The others are averaged in, and the mean is unsound if they are the majority.", "By our own rule, a cell is partly crystallised if its cations' strongest Bragg peak is over half a perfect crystal's. Glassy ones have 0.15 to 0.4 of it, and some lie between.", "The hybrid's gaps of these glasses can miss those of real films by about 2 eV either way. Silica's is 9.9 eV against a measured 8.9 (Afanas'ev and Stesmans, 2000)."], "caution": "Some of these results are doubtful; see the notes after them.", "this_stack": {"electron_barrier_ev": 1.89, "hole_barrier_ev": 0.892, "r2scan_gap_at_one_k_point_ev": 0.591}, "mean_of_all_stacks": {"electron_barrier_ev": 2.077, "hole_barrier_ev": 0.706, "percent_with_a_gap": 60.0}, "partly_crystallised": false, "strongest_bragg_peak_of_the_cations": 0.214, "mean_atom_of_the_channel_faces": {"bonds_to_insulator_anions": 1.938, "bonds_to_insulator_cations": 0.0, "bonds_along_the_face": 0.0, "share_with_under_four_bonds": 0.062}, "largest_force_left_ev_angstrom": 0.557, "quench_ps": 13.8, "structure_from_learned_potential": {"lattice_angstrom": [[13.113, 0.0, 0.0], [0.0, 13.113, 0.0], [0.0, 0.0, 37.51]], "sites_fractional": [["In", 0.9845, 0.9808, 0.4327], ["In", 0.2737, 0.2953, 0.4426], ["In", 0.0402, 0.5186, 0.4444], ["In", 0.2333, 0.7396, 0.4515], ["In", 0.5235, 0.0242, 0.4364], ["In", 0.7445, 0.2024, 0.4515], ["In", 0.4958, 0.485, 0.4353], ["In", 0.7913, 0.8014, 0.4283], ["Sb", 0.1275, 0.3785, 0.3948], ["Sb", 0.3662, 0.1297, 0.3992], ["Sb", 0.1275, 0.8607, 0.3954], ["Sb", 0.3717, 0.6303, 0.3981], ["Sb", 0.6428, 0.3599, 0.401], ["Sb", 0.8666, 0.1225, 0.3939], ["Sb", 0.626, 0.8848, 0.3903], ["Sb", 0.8907, 0.6267, 0.3978], ["In", 0.998, 0.2495, 0.3507], ["In", 0.2476, 0.9971, 0.3514], ["In", 0.001, 0.7498, 0.3485], ["In", 0.254, 0.504, 0.3505], ["In", 0.5025, 0.2511, 0.3529], ["In", 0.7521, 0.0044, 0.3468], ["In", 0.4954, 0.7462, 0.3501], ["In", 0.7528, 0.4989, 0.3525], ["Sb", 0.125, 0.125, 0.3059], ["Sb", 0.375, 0.375, 0.3059], ["Sb", 0.125, 0.625, 0.3059], ["Sb", 0.375, 0.875, 0.3059], ["Sb", 0.625, 0.125, 0.3059], ["Sb", 0.875, 0.375, 0.3059], ["Sb", 0.625, 0.625, 0.3059], ["Sb", 0.875, 0.875, 0.3059], ["In", 0.0, 0.0, 0.2622], ["In", 0.25, 0.25, 0.2622], ["In", 0.0, 0.5, 0.2622], ["In", 0.25, 0.75, 0.2622], ["In", 0.5, 0.0, 0.2622], ["In", 0.75, 0.25, 0.2622], ["In", 0.5, 0.5, 0.2622], ["In", 0.75, 0.75, 0.2622], ["Sb", 0.125, 0.375, 0.2185], ["Sb", 0.375, 0.125, 0.2185], ["Sb", 0.125, 0.875, 0.2185], ["Sb", 0.375, 0.625, 0.2185], ["Sb", 0.625, 0.375, 0.2185], ["Sb", 0.875, 0.125, 0.2185], ["Sb", 0.625, 0.875, 0.2185], ["Sb", 0.875, 0.625, 0.2185], ["In", 0.0, 0.25, 0.1748], ["In", 0.25, 0.0, 0.1748], ["In", 0.0, 0.75, 0.1748], ["In", 0.25, 0.5, 0.1748], ["In", 0.5, 0.25, 0.1748], ["In", 0.75, 0.0, 0.1748], ["In", 0.5, 0.75, 0.1748], ["In", 0.75, 0.5, 0.1748], ["Sb", 0.125, 0.125, 0.1311], ["Sb", 0.375, 0.375, 0.1311], ["Sb", 0.125, 0.625, 0.1311], ["Sb", 0.375, 0.875, 0.1311], ["Sb", 0.625, 0.125, 0.1311], ["Sb", 0.875, 0.375, 0.1311], ["Sb", 0.625, 0.625, 0.1311], ["Sb", 0.875, 0.875, 0.1311], ["In", 0.9979, 0.0032, 0.0841], ["In", 0.2488, 0.2524, 0.0853], ["In", 0.0068, 0.4926, 0.087], ["In", 0.2368, 0.7618, 0.0863], ["In", 0.4989, 0.0014, 0.0872], ["In", 0.7496, 0.2526, 0.0867], ["In", 0.5009, 0.4996, 0.0859], ["In", 0.7483, 0.7505, 0.0857], ["Sb", 0.1307, 0.3854, 0.0345], ["Sb", 0.3815, 0.1306, 0.0422], ["Sb", 0.117, 0.8787, 0.0351], ["Sb", 0.3663, 0.6358, 0.0436], ["Sb", 0.6252, 0.3708, 0.0388], ["Sb", 0.8889, 0.1513, 0.0394], ["Sb", 0.6198, 0.8799, 0.038], ["Sb", 0.8704, 0.603, 0.0421], ["In", 0.9967, 0.2884, 0.9852], ["In", 0.2766, 0.9981, 0.9966], ["In", 0.0047, 0.7102, 0.997], ["In", 0.2259, 0.5491, 0.9929], ["In", 0.5191, 0.2287, 0.9926], ["In", 0.73, 0.0497, 0.0053], ["In", 0.4413, 0.7901, 0.9976], ["In", 0.7843, 0.4463, 0.994], ["O", 0.5548, 0.9715, 0.5902], ["O", 0.4399, 0.9253, 0.7986], ["O", 0.7956, 0.0202, 0.9522], ["O", 0.0419, 0.3831, 0.8329], ["La", 0.5753, 0.989, 0.8362], ["La", 0.5424, 0.7752, 0.7756], ["O", 0.6924, 0.2594, 0.9143], ["N", 0.8634, 0.7296, 0.7181], ["O", 0.7252, 0.5608, 0.8577], ["O", 0.4869, 0.7027, 0.8348], ["O", 0.9279, 0.7181, 0.5502], ["La", 0.9314, 0.3114, 0.7456], ["La", 0.0627, 0.0962, 0.5962], ["La", 0.7807, 0.7859, 0.5211], ["O", 0.9863, 0.203, 0.5492], ["O", 0.1894, 0.9712, 0.6192], ["N", 0.0485, 0.2316, 0.9346], ["La", 0.6716, 0.2514, 0.8021], ["La", 0.4858, 0.4961, 0.9575], ["La", 0.5549, 0.2512, 0.5878], ["O", 0.6921, 0.0632, 0.6698], ["N", 0.3296, 0.2032, 0.8887], ["O", 0.1634, 0.6156, 0.8443], ["La", 0.4495, 0.7044, 0.686], ["La", 0.5083, 0.7315, 0.9012], ["La", 0.8259, 0.3869, 0.6602], ["O", 0.659, 0.3834, 0.6832], ["La", 0.198, 0.494, 0.6942], ["La", 0.215, 0.8049, 0.9342], ["O", 0.1303, 0.8386, 0.6882], ["La", 0.7443, 0.5465, 0.4772], ["N", 0.4609, 0.1702, 0.5445], ["La", 0.0654, 0.389, 0.6154], ["N", 0.0436, 0.0759, 0.4728], ["N", 0.4236, 0.4141, 0.5436], ["O", 0.9508, 0.0796, 0.8781], ["O", 0.3204, 0.7219, 0.8935], ["O", 0.3106, 0.3641, 0.7132], ["O", 0.3109, 0.4957, 0.9489], ["N", 0.562, 0.5472, 0.4836], ["La", 0.2382, 0.0116, 0.6805], ["O", 0.0903, 0.3959, 0.7413], ["La", 0.0462, 0.7463, 0.829], ["La", 0.6348, 0.9746, 0.9276], ["N", 0.9162, 0.9912, 0.7171], ["O", 0.2043, 0.3892, 0.8925], ["La", 0.2484, 0.2814, 0.8407], ["La", 0.3334, 0.5037, 0.5987], ["N", 0.4575, 0.3147, 0.9503], ["La", 0.5729, 0.4866, 0.644], ["O", 0.4013, 0.7175, 0.7435], ["La", 0.8175, 0.2927, 0.5549], ["O", 0.3089, 0.6264, 0.6557], ["La", 0.5209, 0.2626, 0.8928], ["La", 0.3213, 0.2622, 0.6569], ["N", 0.9477, 0.6178, 0.792], ["La", 0.9773, 0.5885, 0.7245], ["O", 0.4995, 0.5978, 0.5983], ["O", 0.8013, 0.1159, 0.8091], ["O", 0.6583, 0.6283, 0.7802], ["O", 0.7102, 0.7211, 0.4686], ["La", 0.7477, 0.4204, 0.905], ["La", 0.8481, 0.187, 0.9245], ["La", 0.0196, 0.2674, 0.4888], ["N", 0.033, 0.1733, 0.7746], ["O", 0.9112, 0.5264, 0.8887], ["O", 0.2328, 0.1877, 0.5937], ["O", 0.877, 0.3126, 0.8775], ["O", 0.9443, 0.8712, 0.7951], ["O", 0.603, 0.1005, 0.9755], ["O", 0.1348, 0.6616, 0.9677], ["O", 0.7605, 0.9601, 0.5446], ["O", 0.3618, 0.8585, 0.6776], ["N", 0.5966, 0.1149, 0.7603], ["N", 0.4151, 0.1064, 0.6898], ["N", 0.3156, 0.4387, 0.82], ["La", 0.2589, 0.8088, 0.54], ["La", 0.522, 0.7417, 0.4825], ["O", 0.8874, 0.7353, 0.9578], ["N", 0.8711, 0.362, 0.9573], ["La", 0.347, 0.0371, 0.59], ["O", 0.7227, 0.1731, 0.5859], ["O", 0.2456, 0.9367, 0.8847], ["N", 0.8324, 0.2137, 0.4974], ["O", 0.8297, 0.3417, 0.7941], ["La", 0.568, 0.5377, 0.8345], ["La", 0.9868, 0.835, 0.5897], ["O", 0.0772, 0.923, 0.9376], ["La", 0.1492, 0.5061, 0.7956], ["O", 0.2307, 0.4093, 0.637], ["O", 0.3939, 0.6945, 0.5249], ["La", 0.5309, 0.961, 0.6694], ["La", 0.8167, 0.7426, 0.7778], ["O", 0.6048, 0.13, 0.4701], ["La", 0.1148, 0.0755, 0.9105], ["O", 0.0292, 0.4913, 0.6642], ["La", 0.5848, 0.5098, 0.5496], ["O", 0.3548, 0.8414, 0.5906], ["La", 0.6956, 0.7023, 0.977], ["N", 0.7177, 0.4597, 0.6103], ["O", 0.4976, 0.9272, 0.4797], ["La", 0.7423, 0.0104, 0.6055], ["La", 0.9428, 0.2121, 0.8301], ["O", 0.5694, 0.7947, 0.6446], ["O", 0.7118, 0.9765, 0.8752], ["O", 0.848, 0.7559, 0.6299], ["O", 0.2162, 0.0305, 0.7418], ["La", 0.3334, 0.5215, 0.5036], ["N", 0.7419, 0.602, 0.534], ["O", 0.4506, 0.362, 0.6253], ["La", 0.2741, 0.2892, 0.9411], ["La", 0.8309, 0.5958, 0.5904], ["La", 0.9102, 0.8922, 0.9312], ["N", 0.619, 0.8571, 0.7195], ["N", 0.3583, 0.8873, 0.9632], ["O", 0.2509, 0.0973, 0.9524], ["La", 0.234, 0.7877, 0.6363], ["La", 0.8171, 0.6792, 0.8962], ["O", 0.018, 0.9715, 0.5548], ["O", 0.1861, 0.8268, 0.7987], ["N", 0.5904, 0.3548, 0.7581], ["La", 0.6814, 0.4945, 0.7373], ["O", 0.9542, 0.4738, 0.5779], ["La", 0.0431, 0.9972, 0.7629], ["La", 0.8821, 0.4856, 0.828], ["La", 0.2304, 0.7745, 0.7418], ["O", 0.6946, 0.5328, 0.9537], ["La", 0.1861, 0.2267, 0.7413], ["N", 0.2016, 0.466, 0.5535], ["La", 0.8836, 0.1153, 0.6737], ["O", 0.1749, 0.1791, 0.6797], ["O", 0.607, 0.6043, 0.6922], ["N", 0.917, 0.8075, 0.8734], ["O", 0.6419, 0.3362, 0.5393], ["O", 0.1469, 0.7481, 0.583], ["N", 0.9694, 0.4513, 0.4886], ["O", 0.516, 0.6795, 0.9639], ["La", 0.517, 0.7784, 0.5859], ["La", 0.5137, 0.2883, 0.498], ["La", 0.7143, 0.7445, 0.68], ["O", 0.6006, 0.8126, 0.5315], ["La", 0.8498, 0.9584, 0.8407], ["O", 0.6055, 0.3612, 0.8476], ["La", 0.6193, 0.2245, 0.7087], ["O", 0.2707, 0.9802, 0.5331], ["La", 0.4074, 0.3732, 0.767], ["La", 0.5796, 0.0071, 0.5274], ["O", 0.5369, 0.0912, 0.8864], ["La", 0.9067, 0.0419, 0.5138], ["La", 0.0271, 0.3968, 0.9017], ["N", 0.92, 0.9925, 0.6281], ["La", 0.0526, 0.5552, 0.5319], ["O", 0.8507, 0.4621, 0.7182], ["La", 0.953, 0.855, 0.6805], ["La", 0.2799, 0.2881, 0.5456], ["O", 0.4887, 0.5407, 0.8954], ["O", 0.6971, 0.8876, 0.799], ["N", 0.3326, 0.2194, 0.7815], ["N", 0.2091, 0.2293, 0.4898], ["La", 0.2953, 0.5404, 0.8789], ["N", 0.6792, 0.7874, 0.9255], ["O", 0.8039, 0.2446, 0.7069], ["N", 0.4001, 0.09, 0.6515], ["O", 0.9405, 0.2649, 0.6347], ["La", 0.3764, 0.0313, 0.9101], ["La", 0.2161, 0.0547, 0.4806], ["O", 0.8688, 0.8962, 0.4659], ["La", 0.4083, 0.0705, 0.7581], ["O", 0.1562, 0.6021, 0.4749], ["La", 0.7237, 0.9899, 0.7466], ["La", 0.3286, 0.8308, 0.8407], ["N", 0.1578, 0.6162, 0.7409], ["N", 0.3889, 0.3879, 0.4628], ["O", 0.4754, 0.8967, 0.8778]]}, "structure_after_r2scan": {"lattice_angstrom": [[13.113, 0.0, 0.0], [0.0, 13.113, 0.0], [0.0, 0.0, 37.51]], "sites_fractional": [["In", 0.9815, 0.9814, 0.4323], ["In", 0.2665, 0.2864, 0.4419], ["In", 0.0283, 0.5156, 0.4442], ["In", 0.232, 0.7325, 0.4506], ["In", 0.5235, 0.018, 0.4377], ["In", 0.7434, 0.204, 0.4561], ["In", 0.4906, 0.4771, 0.4361], ["In", 0.7834, 0.7926, 0.4288], ["Sb", 0.1251, 0.3797, 0.3946], ["Sb", 0.3694, 0.1263, 0.3988], ["Sb", 0.127, 0.862, 0.3956], ["Sb", 0.3724, 0.626, 0.3974], ["Sb", 0.6416, 0.3581, 0.4008], ["Sb", 0.8621, 0.1245, 0.3951], ["Sb", 0.6251, 0.8837, 0.39], ["Sb", 0.8888, 0.6283, 0.3957], ["In", 0.9971, 0.2491, 0.3518], ["In", 0.2481, 0.9972, 0.3519], ["In", 0.0024, 0.7518, 0.3485], ["In", 0.253, 0.5029, 0.3506], ["In", 0.5022, 0.2496, 0.3531], ["In", 0.752, 0.0042, 0.3473], ["In", 0.4949, 0.7452, 0.3506], ["In", 0.7515, 0.4987, 0.3532], ["Sb", 0.125, 0.125, 0.3059], ["Sb", 0.375, 0.375, 0.3059], ["Sb", 0.125, 0.625, 0.3059], ["Sb", 0.375, 0.875, 0.3059], ["Sb", 0.625, 0.125, 0.3059], ["Sb", 0.875, 0.375, 0.3059], ["Sb", 0.625, 0.625, 0.3059], ["Sb", 0.875, 0.875, 0.3059], ["In", 0.0, 0.0, 0.2622], ["In", 0.25, 0.25, 0.2622], ["In", 0.0, 0.5, 0.2622], ["In", 0.25, 0.75, 0.2622], ["In", 0.5, 0.0, 0.2622], ["In", 0.75, 0.25, 0.2622], ["In", 0.5, 0.5, 0.2622], ["In", 0.75, 0.75, 0.2622], ["Sb", 0.125, 0.375, 0.2185], ["Sb", 0.375, 0.125, 0.2185], ["Sb", 0.125, 0.875, 0.2185], ["Sb", 0.375, 0.625, 0.2185], ["Sb", 0.625, 0.375, 0.2185], ["Sb", 0.875, 0.125, 0.2185], ["Sb", 0.625, 0.875, 0.2185], ["Sb", 0.875, 0.625, 0.2185], ["In", 0.0, 0.25, 0.1748], ["In", 0.25, 0.0, 0.1748], ["In", 0.0, 0.75, 0.1748], ["In", 0.25, 0.5, 0.1748], ["In", 0.5, 0.25, 0.1748], ["In", 0.75, 0.0, 0.1748], ["In", 0.5, 0.75, 0.1748], ["In", 0.75, 0.5, 0.1748], ["Sb", 0.125, 0.125, 0.1311], ["Sb", 0.375, 0.375, 0.1311], ["Sb", 0.125, 0.625, 0.1311], ["Sb", 0.375, 0.875, 0.1311], ["Sb", 0.625, 0.125, 0.1311], ["Sb", 0.875, 0.375, 0.1311], ["Sb", 0.625, 0.625, 0.1311], ["Sb", 0.875, 0.875, 0.1311], ["In", 0.9976, 0.0014, 0.0846], ["In", 0.2506, 0.2505, 0.0855], ["In", 0.0047, 0.4938, 0.0873], ["In", 0.2373, 0.7603, 0.0865], ["In", 0.4993, 1.0, 0.0872], ["In", 0.7515, 0.2501, 0.0867], ["In", 0.501, 0.4989, 0.0855], ["In", 0.75, 0.7475, 0.0856], ["Sb", 0.1286, 0.3811, 0.0378], ["Sb", 0.3779, 0.1242, 0.0428], ["Sb", 0.1133, 0.8738, 0.0369], ["Sb", 0.3634, 0.6305, 0.0446], ["Sb", 0.6218, 0.3641, 0.0403], ["Sb", 0.8864, 0.1434, 0.04], ["Sb", 0.6173, 0.8714, 0.0398], ["Sb", 0.8665, 0.5996, 0.0428], ["In", 0.0006, 0.2822, 0.9867], ["In", 0.2709, 0.9886, 0.9975], ["In", 0.0003, 0.7082, 0.998], ["In", 0.2216, 0.5412, 0.9949], ["In", 0.5176, 0.2198, 0.9931], ["In", 0.7265, 0.0371, 0.0065], ["In", 0.4393, 0.7808, 0.9974], ["In", 0.7803, 0.4385, 0.9944], ["O", 0.5249, 0.9499, 0.5902], ["O", 0.4399, 0.9152, 0.799], ["O", 0.7896, 0.0082, 0.9544], ["O", 0.0198, 0.373, 0.8339], ["La", 0.5785, 0.9774, 0.8365], ["La", 0.5316, 0.7639, 0.7731], ["O", 0.6847, 0.2576, 0.9232], ["N", 0.8495, 0.7101, 0.7178], ["O", 0.7118, 0.5598, 0.8574], ["O", 0.4733, 0.6889, 0.8332], ["O", 0.9139, 0.7152, 0.5511], ["La", 0.9171, 0.2871, 0.7471], ["La", 0.0593, 0.09, 0.5948], ["La", 0.7658, 0.7742, 0.5226], ["O", 0.0257, 0.2372, 0.5542], ["O", 0.1656, 0.9517, 0.6189], ["N", 0.0524, 0.2249, 0.9368], ["La", 0.6529, 0.246, 0.8023], ["La", 0.4747, 0.4855, 0.9563], ["La", 0.5305, 0.2377, 0.5865], ["O", 0.6601, 0.0426, 0.6675], ["N", 0.3288, 0.1902, 0.889], ["O", 0.1513, 0.594, 0.8445], ["La", 0.4304, 0.6766, 0.6822], ["La", 0.5062, 0.7119, 0.8981], ["La", 0.8289, 0.3718, 0.6619], ["O", 0.646, 0.3647, 0.687], ["La", 0.1682, 0.4647, 0.6913], ["La", 0.213, 0.7935, 0.9337], ["O", 0.1147, 0.8239, 0.6904], ["La", 0.7454, 0.5333, 0.4795], ["N", 0.4495, 0.1501, 0.5432], ["La", 0.0505, 0.3702, 0.605], ["N", 0.034, 0.0707, 0.4752], ["N", 0.4095, 0.3959, 0.5442], ["O", 0.9411, 0.0635, 0.884], ["O", 0.3155, 0.7091, 0.8932], ["O", 0.2838, 0.3406, 0.711], ["O", 0.2976, 0.482, 0.9511], ["N", 0.554, 0.5373, 0.4844], ["La", 0.2226, 0.9897, 0.6814], ["O", 0.0723, 0.3716, 0.7423], ["La", 0.04, 0.7301, 0.8293], ["La", 0.6294, 0.956, 0.9282], ["N", 0.9067, 0.9757, 0.7181], ["O", 0.1966, 0.375, 0.8915], ["La", 0.2465, 0.2629, 0.8401], ["La", 0.3198, 0.4871, 0.6], ["N", 0.4497, 0.3028, 0.9522], ["La", 0.571, 0.4612, 0.6434], ["O", 0.3941, 0.6984, 0.7413], ["La", 0.7949, 0.2936, 0.5632], ["O", 0.2842, 0.6057, 0.6533], ["La", 0.5205, 0.2502, 0.8958], ["La", 0.3008, 0.2403, 0.6556], ["N", 0.9369, 0.6049, 0.7926], ["La", 0.962, 0.5713, 0.7269], ["O", 0.4858, 0.577, 0.601], ["O", 0.7722, 0.1087, 0.8209], ["O", 0.652, 0.6236, 0.7794], ["O", 0.7055, 0.7096, 0.4686], ["La", 0.7355, 0.4136, 0.9032], ["La", 0.8397, 0.181, 0.9288], ["La", 0.011, 0.2687, 0.4936], ["N", 0.0194, 0.1509, 0.7788], ["O", 0.8994, 0.5164, 0.8878], ["O", 0.2284, 0.1696, 0.5955], ["O", 0.8669, 0.2988, 0.8821], ["O", 0.9395, 0.8563, 0.7965], ["O", 0.5981, 0.0886, 0.9787], ["O", 0.1316, 0.6554, 0.9713], ["O", 0.7477, 0.9481, 0.5467], ["O", 0.3411, 0.8317, 0.6762], ["N", 0.5918, 0.1137, 0.755], ["N", 0.3946, 0.0848, 0.6894], ["N", 0.3038, 0.4227, 0.8189], ["La", 0.2435, 0.7909, 0.5393], ["La", 0.5129, 0.7277, 0.4827], ["O", 0.8845, 0.7303, 0.9593], ["N", 0.8756, 0.3564, 0.961], ["La", 0.3351, 0.0153, 0.5902], ["O", 0.7006, 0.1648, 0.5887], ["O", 0.2433, 0.9262, 0.8858], ["N", 0.8309, 0.2077, 0.5029], ["O", 0.8168, 0.3195, 0.7961], ["La", 0.5614, 0.518, 0.8293], ["La", 0.972, 0.8346, 0.5899], ["O", 0.0765, 0.9142, 0.9399], ["La", 0.1349, 0.4865, 0.7951], ["O", 0.2099, 0.3862, 0.6338], ["O", 0.3878, 0.6783, 0.5271], ["La", 0.5086, 0.9372, 0.6667], ["La", 0.8055, 0.7342, 0.7776], ["O", 0.605, 0.124, 0.4705], ["La", 0.1111, 0.0637, 0.9115], ["O", 0.9984, 0.4565, 0.6621], ["La", 0.5685, 0.5, 0.5481], ["O", 0.3331, 0.8189, 0.5908], ["La", 0.6872, 0.6905, 0.9772], ["N", 0.7225, 0.4393, 0.6121], ["O", 0.4958, 0.9176, 0.4794], ["La", 0.7352, 0.0042, 0.6096], ["La", 0.9229, 0.1989, 0.8333], ["O", 0.5513, 0.772, 0.6441], ["O", 0.709, 0.9446, 0.8767], ["O", 0.8335, 0.7508, 0.6292], ["O", 0.2082, 0.0183, 0.7431], ["La", 0.3187, 0.5073, 0.5042], ["N", 0.7316, 0.5902, 0.5359], ["O", 0.4361, 0.3415, 0.6284], ["La", 0.2658, 0.2777, 0.9402], ["La", 0.8207, 0.5874, 0.5913], ["La", 0.908, 0.8861, 0.9307], ["N", 0.6126, 0.8441, 0.7186], ["N", 0.3525, 0.8786, 0.9652], ["O", 0.2484, 0.0868, 0.9536], ["La", 0.2105, 0.7671, 0.6353], ["La", 0.812, 0.6712, 0.8959], ["O", 0.9938, 0.9755, 0.5548], ["O", 0.1841, 0.8051, 0.7989], ["N", 0.5706, 0.388, 0.7748], ["La", 0.6689, 0.4852, 0.737], ["O", 0.9442, 0.4747, 0.5741], ["La", 0.0369, 0.977, 0.7633], ["La", 0.865, 0.475, 0.8266], ["La", 0.2211, 0.7482, 0.7408], ["O", 0.689, 0.5212, 0.9551], ["La", 0.1736, 0.2055, 0.7425], ["N", 0.1866, 0.4609, 0.552], ["La", 0.9226, 0.1092, 0.6745], ["O", 0.1359, 0.152, 0.6803], ["O", 0.5923, 0.5864, 0.6899], ["N", 0.9168, 0.7973, 0.8746], ["O", 0.6283, 0.3274, 0.5405], ["O", 0.1259, 0.7328, 0.5807], ["N", 0.948, 0.4585, 0.4877], ["O", 0.5069, 0.6672, 0.9644], ["La", 0.4973, 0.759, 0.5848], ["La", 0.4971, 0.2747, 0.4977], ["La", 0.6996, 0.7288, 0.6792], ["O", 0.5877, 0.7954, 0.5324], ["La", 0.8464, 0.9461, 0.8411], ["O", 0.616, 0.3524, 0.8547], ["La", 0.6172, 0.1919, 0.6993], ["O", 0.2529, 0.9633, 0.5337], ["La", 0.3896, 0.3666, 0.765], ["La", 0.5678, 0.9945, 0.5298], ["O", 0.5406, 0.0789, 0.8886], ["La", 0.8852, 0.027, 0.5103], ["La", 0.0188, 0.39, 0.9007], ["N", 0.9072, 0.9881, 0.6303], ["La", 0.0412, 0.5621, 0.5313], ["O", 0.8408, 0.4409, 0.7236], ["La", 0.9375, 0.8392, 0.6819], ["La", 0.258, 0.2762, 0.5465], ["O", 0.4774, 0.5213, 0.896], ["O", 0.694, 0.8818, 0.7979], ["N", 0.3268, 0.2074, 0.7813], ["N", 0.2041, 0.2231, 0.4897], ["La", 0.2886, 0.5254, 0.8763], ["N", 0.6715, 0.7715, 0.9269], ["O", 0.8036, 0.2175, 0.7013], ["N", 0.3805, 0.069, 0.6514], ["O", 0.9199, 0.2525, 0.6259], ["La", 0.3744, 0.0205, 0.9102], ["La", 0.2051, 0.0473, 0.4813], ["O", 0.8609, 0.8929, 0.464], ["La", 0.403, 0.0598, 0.7559], ["O", 0.1464, 0.601, 0.4737], ["La", 0.7148, 0.9773, 0.7426], ["La", 0.3269, 0.8201, 0.8397], ["N", 0.1471, 0.5907, 0.7392], ["N", 0.3809, 0.3811, 0.4618], ["O", 0.4762, 0.883, 0.8795]]}, "definitions": "The barrier for holes is the channel's valence edge less the insulator's, and that for electrons is the insulator's conduction edge less the channel's. By our own rule, the glass's valence edge passes over one filled level for every 20 anions, which in oxides usually puts it 0.2 to 0.7 eV under the highest, and with nitrogen can put it further. Its conduction edge passes over up to as many empty levels that are spread over fewer than ten atoms.", "notes_on_the_results": {"caveats": ["The channel has next to no gap in this calculation, and any that the real one has would lower the barrier for electrons."]}, "run_times": ["r²SCAN and HSE06 on the channel's crystal in our DFT code (8 atoms): 59 s on 16 vCPUs (AMD EPYC).", "melt, quench and vibrations of the glass with PET-MAD, 6 runs (92 atoms): 809 to 1,671 s each on 4 vCPUs (AMD EPYC, Intel Xeon).", "r²SCAN relaxation of the glass in our DFT code, 6 runs (92 atoms): 412 to 1,314 s each on 16 vCPUs (AMD EPYC).", "levels of the glass in our DFT code, once with HSE06 and twice with dielectric-dependent PBE0, 6 runs (92 atoms): 327 to 481 s each on 16 vCPUs (AMD EPYC).", "melt and quench of the insulator on the channel with PET-MAD, 10 runs (262 atoms): 718 to 1,520 s each on 16 vCPUs (AMD EPYC, Intel Xeon).", "r²SCAN relaxation of the stack in our DFT code, 10 runs (262 atoms): 1,442 to 2,694 s each on 16 vCPUs (Intel Xeon)."]}